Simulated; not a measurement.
{"formula": "KCu2H3Se2O10", "space_group": "C2/m", "property": "a calculation that gave no result", "of": {"calculation": "magnetocrystalline anisotropy", "settings": {"functional": "r2SCAN", "self-consistent": false}}, "method": {"name": "magnetocrystalline anisotropy, for the crystal as relaxed in r²SCAN+U (U = 3 eV on Cu)", "program": "dft"}, "notes": ["The remaining notes are on the crystal's structure and ground state.", "In our tests on ten oxides and oxychlorides of divalent Cu, the gap in r²SCAN with a U missed measured ones by 0.4 eV on average, and was from 1.0 too narrow to 0.4 too wide.", "r²SCAN+U can choose the wrong magnetic order, or give one to a crystal that really has none."], "caution": "The crystal's structure or ground state is in some doubt; see the notes after the results.", "structure": {"cell": {"a": 9.112, "b": 6.43, "c": 7.88, "beta": 117.43}, "sites": [["K", "2a", 0, 0, 0], ["Cu", "4f", 0.25, 0.25, 0.5], ["H", "2c", 0, 0, 0.5], ["H", "4i", 0.1958, 0, 0.7069], ["Se", "4i", 0.4227, 0, 0.2121], ["O", "4i", 0.1506, 0, 0.5679], ["O", "4i", 0.3025, 0, 0.9837], ["O", "4i", 0.3126, 0, 0.3296], ["O", "8j", 0.0403, 0.2879, 0.2708]], "relaxed_in": "r²SCAN+U (U = 3 eV on Cu)", "starting_structure": "a calculated one from the Materials Cloud three-dimensional crystals database, as copied in the data set Massive Atomic Diversity"}, "ground_state": {"method": "r²SCAN+U", "program": "dft", "energy_above_hull_meV_per_atom": 0, "magnetic_order": "ferromagnetic", "kind_of_order_is_decided_in_this_method": false}, "notes_on_the_results": {"notes": ["The anisotropy is not settled, since second variation couldn't be solved, and self-consistent runs alone aren't made for an order of so low a symmetry. The finest k-mesh has 48 points, with a smearing of 0.05 eV.", "The remaining notes are on the crystal's structure and ground state.", "The magnetic order is undecided, since the lowest states are too close to rank with confidence."]}, "run_times": {"this_calculation": ["r²SCAN single point with force-theorem magnetic anisotropy, stopped by an error (18 atoms, 48 k-points, spin-polarised): 16 s on 16 vCPUs (AMD EPYC).", "r²SCAN single point (18 atoms, 48 k-points, spin-polarised): 36 s on 4 vCPUs (AMD EPYC).", "pymatgen, Ewald sums of magnetic dipoles: 1 s on 4 vCPUs (AMD EPYC).", "Together these used 6.7 vCPU-minutes."]}}